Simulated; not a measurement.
{"formula": "Sc12TiAl3", "space_group": "P4/mmm", "property": "electric field gradients and quadrupole couplings", "method": {"name": "r²SCAN", "program": "dft", "known_error": "In our tests on 74 crystals, none a known magnet or with a U, 83 quadrupole couplings lay typically 10% from the measured ones, but small ones can be far off, and in four salts with nearly degenerate d orbitals Fe's Mössbauer splittings were mostly 1.6 to 3 times too large."}, "notes": ["The gradients are for atoms at rest. Vzz is the tensor's principal value of largest size. A coupling is the size of eQVzz/h, for the isotope's tabulated quadrupole moment Q (Stone, IAEA, INDC(NDS)-0833, 2021). A site's number counts its element's sites in the structure's order.", "The gradients are those of the magnetic state, whose order, uneven filling of the orbitals or slight distortion can give a site a gradient or an asymmetry that the structure's symmetry forbids. Where it makes a site's atoms differ, the largest is given. An NQR line leaves out the hyperfine field of that order, which would split it.", "The remaining notes are on the crystal's structure and ground state.", "r²SCAN can give a metal moments that are too large, or that the real one lacks, and can choose the wrong order."], "caution": "Some of these results are doubtful; see the notes after them.", "structure": {"cell": {"a": 4.437, "c": 18.009}, "sites": [["Sc", "1a", 0, 0, 0], ["Sc", "1b", 0, 0, 0.5], ["Sc", "2g", 0, 0, 0.2547], ["Sc", "4i", 0, 0.5, 0.1287], ["Sc", "4i", 0, 0.5, 0.3763], ["Ti", "1c", 0.5, 0.5, 0], ["Al", "1d", 0.5, 0.5, 0.5], ["Al", "2h", 0.5, 0.5, 0.253]], "relaxed_in": "r²SCAN", "starting_structure": "a calculated one from the Alexandria database"}, "values": {"sites": {"Sc1": {"Vzz_1e21_V_per_m2": 1.51, "asymmetry": 0.0, "isotope": "45Sc", "quadrupole_coupling_size_MHz": 8.01, "highest_NQR_line_MHz": 1.72}, "Sc2": {"Vzz_1e21_V_per_m2": -0.61, "asymmetry": 0.0, "isotope": "45Sc", "quadrupole_coupling_size_MHz": 3.27, "highest_NQR_line_MHz": 0.7}, "Sc3": {"Vzz_1e21_V_per_m2": -0.42, "asymmetry": 0.0, "isotope": "45Sc", "quadrupole_coupling_size_MHz": 2.25, "highest_NQR_line_MHz": 0.482}, "Sc4": {"Vzz_1e21_V_per_m2": -0.93, "asymmetry": 0.75, "isotope": "45Sc", "quadrupole_coupling_size_MHz": 4.94, "highest_NQR_line_MHz": 0.994}, "Sc5": {"Vzz_1e21_V_per_m2": -0.58, "asymmetry": 0.16, "isotope": "45Sc", "quadrupole_coupling_size_MHz": 3.11, "highest_NQR_line_MHz": 0.664}, "Ti": {"Vzz_1e21_V_per_m2": -1.76, "asymmetry": 0.0, "isotope": "49Ti", "quadrupole_coupling_size_MHz": 10.5, "highest_NQR_line_MHz": 2.25}, "Al1": {"Vzz_1e21_V_per_m2": 0.05, "asymmetry": 0.0, "Vzz_axis": "along c", "isotope": "27Al", "quadrupole_coupling_size_MHz": 0.165, "highest_NQR_line_MHz": 0.049}, "Al2": {"Vzz_1e21_V_per_m2": 0.35, "asymmetry": 0.0, "Vzz_axis": "along c", "isotope": "27Al", "quadrupole_coupling_size_MHz": 1.26, "highest_NQR_line_MHz": 0.377}}}, "ground_state": {"method": "r²SCAN", "program": "dft", "energy_above_hull_meV_per_atom": 62, "magnetic_order": "ferrimagnetic"}, "notes_on_the_results": {"notes": ["By Löwdin's projections, Al1's p orbital along the axis of Vzz holds 0.97 electrons, and the two across it 0.98 each on average; Al2's p orbital along the axis of Vzz holds 0.97 electrons, and the two across it 0.99 each on average. These counts move charge from anions to cations, so they compare only between sites with like neighbours, and to about 0.03 electron. In our tests an imbalance of under 0.2 electron followed the gradient poorly.", "At Sc1, Sc2, Sc3, Sc4, Sc5 and Ti, a coarser mesh of k-points may change the gradient by up to a quarter, or by 0.04 × 10²¹ V/m² where it is small."]}, "run_times": {"this_property": ["r²SCAN single point with electric field gradients, 2 runs (16 atoms, spin-polarised): 26 s (256 k-points) and 44 s (588 k-points) on 16 vCPUs (AMD EPYC).", "r²SCAN single point (16 atoms, 676 k-points, spin-polarised): 46 s on 16 vCPUs (AMD EPYC).", "Together these used 31 vCPU-minutes."]}}